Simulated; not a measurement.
{"formula": "Sc2SiO4(CO3)", "space_group": "P-1", "property": "spin–orbit splittings at the band edges", "method": {"name": "r²SCAN with spin–orbit coupling", "program": "dft", "known_error": "In our tests on 11 semiconductors with no atom heavier than tellurium, r²SCAN's split-off energies were typically 5% under the measured ones (in Carrier and Wei, arXiv:cond-mat/0403409), while its gaps are usually too narrow, and its spin splittings have had only one test against measurement (Sakano et al., arXiv:1205.3005)."}, "notes": ["The bands, and so the gap, were made self-consistent with spin–orbit coupling, with no atom moved.", "The crystal has an inversion, which with time reversal keeps every level twofold, so no band's spins are split.", "Coordinates of k are in the reciprocal axes of the conventional cell.", "The remaining notes are on the crystal's structure and ground state.", "The gap in r²SCAN is typically 20 to 30% too narrow, by our tests."], "values": {"r²SCAN_gap_without_the_coupling_eV": 4.33, "r²SCAN_gap_with_the_coupling_eV": 4.32, "valence_top_at": "zone-boundary point k = (0, 0.5, −0.5)", "conduction_bottom_at": "near k = (0.42, −0.06, 0.11)", "valence_spin_splitting_meV": 0, "valence_spin_splitting_coefficient_α_eV_Å": 0, "conduction_spin_splitting_meV": 0, "conduction_spin_splitting_coefficient_α_eV_Å": 0}, "structure": {"cell": {"a": 6.194, "b": 6.33, "c": 6.38, "alpha": 94.26, "beta": 94.84, "gamma": 116.1}, "sites": [["Sc", "2i", 0.25, 0.3091, 0.0831], ["Sc", "2i", 0.2506, 0.8229, 0.3289], ["Si", "2i", 0.2321, 0.751, 0.8388], ["C", "2i", 0.3012, 0.2645, 0.5798], ["O", "2i", 0.0406, 0.4599, 0.2325], ["O", "2i", 0.1461, 0.2491, 0.7033], ["O", "2i", 0.1722, 0.913, 0.019], ["O", "2i", 0.2314, 0.1663, 0.3838], ["O", "2i", 0.358, 0.9003, 0.652], ["O", "2i", 0.4042, 0.6497, 0.9541], ["O", "2i", 0.4726, 0.6296, 0.3529]], "relaxed_in": "r²SCAN", "starting_structure": "a guess, made by putting other elements into another crystal's structure, and relaxing or resizing it with learned potentials"}, "ground_state": {"method": "r²SCAN", "program": "dft", "energy_above_hull_meV_per_atom": 4, "magnetic_order": "none"}, "notes_on_the_results": {"notes": ["Without the coupling, neither edge is a threefold level that lies clear of the other bands, so no split-off energy is given."]}, "run_times": {"this_property": ["r²SCAN+SOC single point with band energies (22 atoms, 48 k-points, with a search for the band edges over many further k-points): 23 s on 16 vCPUs (AMD EPYC)."]}}